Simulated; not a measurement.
{"formula": "K3Ba2NpSe6", "space_group": "C2/m", "property": "magnetic ordering temperature, exchange couplings and magnons", "method": {"name": "r²SCAN+rVV10 fit to collinear orders' energies, with a classical Monte Carlo", "program": "The DFT code and UppASD 6.0.2", "known_error": "Our tests had too few crystals with such spins to give its error."}, "notes": ["These values belong to the calculated collinear order, which may well not be the real one, and another order would have others.", "The couplings are from the energies of collinear orders, with the relaxed crystal held. 10 runs were made, in cells of up to 24 atoms. The k-meshes have 30 to 36 points.", "The Curie–Weiss temperature is much rougher than an ordering temperature, and can have the wrong sign where couplings compete.", "With the same couplings, quantum spins S would have mean-field and Curie–Weiss temperatures (S + 1)/S times as large as these classical ones.", "The remaining notes are on the crystal's structure and ground state.", "A partly filled 5f shell has several states in r²SCAN, and a calculation can end in one that is up to 0.1 eV per atom above the lowest, with another gap and another ranking of the magnetic orders.", "The ground state's moments on neptunium are the spins alone, without the orbital moments that spin–orbit coupling brings. The real moments on neptunium, and their order, may be quite different, or they may vanish.", "r²SCAN puts the filled 5f levels of neptunium too high and the empty ones too low, so the real gap may be much wider than r²SCAN's.", "With spin–orbit coupling a gap in r²SCAN+rVV10 is usually too narrow, so it needn't be nearer the real one than the gap without.", "r²SCAN+rVV10 can choose the wrong magnetic order, or give one to a crystal that really has none."], "caution": "Some of these results are doubtful; see the notes after them.", "values": {"neel_temperature_K": null}, "structure": {"cell": {"a": 7.847, "b": 13.568, "c": 7.95, "beta": 109.48}, "sites": [["K", "2a", 0, 0, 0], ["K", "4g", 0, 0.3273, 0], ["Ba", "4h", 0, 0.1665, 0.5], ["Np", "2d", 0, 0.5, 0.5], ["Se", "4i", 0.2864, 0, 0.7159], ["Se", "8j", 0.2188, 0.3543, 0.7189]], "relaxed_in": "r²SCAN+rVV10", "starting_structure": "a calculated one from the Alexandria database"}, "ground_state": {"method": "r²SCAN+rVV10", "program": "dft", "energy_above_hull_meV_per_atom": 42, "magnetic_order": "antiferromagnetic"}, "notes_on_the_results": {"notes": ["Because of the f moments of Np, none of the figures below is given as a value.", "They are fitted to E = −Σ J e·e over pairs of unit vectors, so a positive J favours parallel spins. There are 4 couplings, out to 9.1 Å, which take in those of longer bonds. Of the couplings, 2 are too small to tell from none, and taken as none. The fit misses the energies by 0.12 meV per spin, where those energies span 12 meV per spin. The spins are Np 2.0 μB, as their shares of the net moment when all are parallel. Spin–orbit coupling is left out, and the functional describes the f moments of Np badly, so what follows may be far from the truth. One of the orders lies 7.9 meV per spin below the calculated order.", "The chief couplings in meV, each with the first atom's number of such neighbours and how their spins lie: Np–Np −4.88 (2 at 7.84 Å, parallel), −0.93 (4 at 7.84 Å, opposed).", "All of one atom's couplings add up to: Np −6.03 meV. In such a sum each counts as positive where it favours this order. In the model, parallel spins lie 3.7 meV per spin above this order, with the structure held.", "Cooled in UppASD, the model ends in a spiral or canted state, 8.0 meV per spin below this order. In that state the Np–Np pairs at 7.84 Å that are parallel in this order have a mean cosine of −0.98, and the Np–Np pairs at 7.84 Å that are opposed in this order have a mean cosine of −0.09.", "In a classical Monte Carlo (UppASD) the cooled state orders at 3.8 K, against 38 K in mean field. That state isn't the collinear order that was calculated. In two directions or three the order has next to no stiffness against a slow twist, since its couplings are weak there, or cancel. The Monte Carlo's figure then rests on what little holds the order together, and on the shape of the sample that was simulated, so it isn't given as a value. Whether and where the real crystal orders would also depend on quantum fluctuations and on the anisotropy, which is left out. The Curie–Weiss temperature is −52 K for these classical spins.", "The remaining notes are on the crystal's structure and ground state.", "The ground state's band edges weren't searched for again with spin–orbit coupling, so its gap with that may be too wide."]}, "run_times": {"this_property": ["r²SCAN+rVV10 single point, 10 runs (24 atoms, spin-polarised): from 99 s (32 k-points) to 16 min (36 k-points) on 16 vCPUs, summing to 46 min.", "UppASD, classical Heisenberg Monte Carlo temperature scan with the model's ground state (2 spins and 6 couplings per cell, supercells of some thousands of spins): 25 s on 16 vCPUs (Intel Xeon).", "Together these used 12 vCPU-hours."]}}